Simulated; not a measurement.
{"formula": "Sc8Te4Se3S", "space_group": "R-3m", "property": "electric field gradients and quadrupole couplings", "method": {"name": "r²SCAN", "program": "dft", "known_error": "In our tests on 74 crystals, 83 quadrupole couplings of various elements lay typically 10% from the measured ones, and within 25% four times in five, though small ones can be far off."}, "notes": ["The gradients are for atoms at rest. Vzz is the tensor's principal value of largest size. A coupling is the size of eQVzz/h, for the isotope's tabulated quadrupole moment Q (Stone, IAEA, INDC(NDS)-0833, 2021). A site's number counts its element's sites in the structure's order.", "Spin–orbit coupling is left out, which can move the gradients at and beside Te. In our tests it moved some heavy elements' by next to nothing, and Bi's in Bi₂Se₃ by over half."], "structure": {"cell": {"a": 7.935, "c": 19.791}, "sites": [["Sc", "6c", 0, 0, 0.2378], ["Sc", "18h", 0.1556, 0.8444, 0.5684], ["Te", "3a", 0, 0, 0], ["Te", "9e", 0.5, 0, 0], ["Se", "9d", 0.5, 0, 0.5], ["S", "3b", 0, 0, 0.5]], "relaxed_in": "r²SCAN", "starting_structure": "a calculated one from the Alexandria database"}, "values": {"sites": {"Sc1": {"Vzz_1e21_V_per_m2": 0.38, "asymmetry": 0.0, "Vzz_axis": "along c", "isotope": "45Sc", "quadrupole_coupling_size_MHz": 2.03, "highest_NQR_line_MHz": 0.434}, "Sc2": {"Vzz_1e21_V_per_m2": -0.72, "asymmetry": 0.16, "Vzz_axis": "towards a neighbouring S", "isotope": "45Sc", "quadrupole_coupling_size_MHz": 3.84, "highest_NQR_line_MHz": 0.82}, "Te1": {"Vzz_1e21_V_per_m2": 5.85, "asymmetry": 0.0}, "Te2": {"Vzz_1e21_V_per_m2": 6.51, "asymmetry": 0.78}, "Se": {"Vzz_1e21_V_per_m2": -3.17, "asymmetry": 0.55}, "S": {"Vzz_1e21_V_per_m2": -0.68, "asymmetry": 0.0, "isotope": "33S", "quadrupole_coupling_size_MHz": 1.15, "highest_NQR_line_MHz": 0.573}}}, "ground_state": {"method": "r²SCAN", "program": "dft", "energy_above_hull_meV_per_atom": 54, "magnetic_order": "none"}, "notes_on_the_results": {"notes": ["At Te1, Te2, Se and S, a coarser mesh of k-points may change the gradient by up to a quarter, or by 0.04 × 10²¹ V/m² where it is small."]}, "run_times": {"this_property": ["r²SCAN single point with electric field gradients, 2 runs (16 atoms): 10 s (320 k-points) and 18 s (8×8×8 k-mesh) on 16 vCPUs (AMD EPYC)."]}}